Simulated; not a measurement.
{"formula": "RhPd6Ag", "space_group": "C2/m", "property": "orbital make-up of the electronic states", "method": {"name": "r²SCAN, with Löwdin's projections of the states", "program": "our DFT code", "known_error": "In our tests on 61 crystals, our DFT code and VASP agreed within 0.05 eV on a centre and 1 point on a share nine times in ten, but another choice of orbitals often changes a share by 10 to 60% of itself, and typically moves a centre by 0.1 eV, or by 0.3 for an early metal's d and 0.7 for a metal's p."}, "notes": ["Our DFT code projects the states on free atoms' orbitals, made orthogonal by Löwdin's method, and our own script averages over energy, so counts and shares are approximate.", "A shell's centre is the mean energy of the middle 80% of its filled states, over all its element's atoms, and its marks are the means around their 10% and 90% points. Its count includes its share of the bonds, so a formally empty shell has one too.", "Energies are from the Fermi level, and states are counted down to −12 eV. A shell may have gaps between its marks, so its centre is a mean and needn't be a level. Weight in a distant band can pull a mark far out, and the centre too.", "Densities of states are of both spins, and are converged to about 5%, except beside narrow peaks and in dips. Those at the Fermi level are averaged over about 0.1 eV, so beside a steep edge they take in its tail.", "The rest of the states lies in shells that aren't named, such as most elements' outer s, or in no orbital, as between the atoms. Most metals' empty p shells aren't projected on, so their neighbours' counts and shares take in part of that weight.", "The remaining notes are on the crystal's structure and ground state.", "r²SCAN can give a metal moments that are too large, or that the real one lacks, and can choose the wrong order."], "caution": "The crystal's structure or ground state is in some doubt; see the notes after the results.", "structure": {"cell": {"a": 8.79, "b": 3.918, "c": 7.848, "beta": 116.43}, "sites": [["Rh", "2a", 0, 0, 0], ["Pd", "4i", 0.2489, 0, 0.3717], ["Pd", "4i", 0.2504, 0, 0.8785], ["Pd", "4i", 0.4979, 0, 0.7559], ["Ag", "2c", 0, 0, 0.5]], "relaxed_in": "r²SCAN", "starting_structure": "a calculated one from the Alexandria database"}, "values": {"filled_shells": {"Rh 4d": {"electrons_per_atom": 8.1, "centre_eV": -2.53, "lower_mark_eV": -4.8, "upper_mark_eV": -0.4}, "Pd 4d": {"electrons_per_atom": 9.3, "centre_eV": -2.56, "lower_mark_eV": -4.8, "upper_mark_eV": -0.6}, "Ag 4d": {"electrons_per_atom": 9.8, "centre_eV": -4.3, "lower_mark_eV": -5.3, "upper_mark_eV": -2.0}}, "states_at_the_fermi_level_per_eV_per_atom": 0.98, "mean_states_per_eV_per_atom_in_ranges_from_the_fermi_level": {"−1.5 to 0 eV": 1.64, "−0.3 to 0 eV": 1.2, "0 to 0.3 eV": 0.9, "0 to 1.5 eV": 0.49}, "shares_at_the_fermi_level_percent": {"Pd 4d": 70, "Rh 4d": 20, "Ag 4d": 2, "the rest": 8}, "states_at_the_fermi_level_per_eV_per_atom_of_its_element": {"Rh 4d": 1.58, "Pd 4d": 0.91, "Ag 4d": 0.13}}, "ground_state": {"method": "r²SCAN", "program": "our DFT code", "energy_above_hull_meV_per_atom": 44, "magnetic_order": "ferromagnetic"}, "notes_on_the_results": {"notes": ["Within 1.5 eV of the Fermi level the density of states, per eV and atom and averaged over about 0.1 eV, is highest (1.93) at −0.45 eV. Within 1.5 eV of the Fermi level it is lowest (0.24) at +1.25 eV.", "The remaining notes are on the crystal's structure and ground state.", "The ground state leaves out spin–orbit coupling, which is strong on Rh, and can change or remove the moments, and with them the order and any gap."]}, "run_times": {"this_property": ["Our DFT code, r²SCAN single point with density of states (8 atoms, 10×10×10 k-mesh, 19×19×19 k-mesh for the density of states, spin-polarised): 6.9 min on 16 vCPUs (Intel Xeon)."]}}